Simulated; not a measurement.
{"formula": "Rb2U3ZrO12", "space_group": "R-3m", "property": "refractive index and optical absorption", "method": {"name": "r²SCAN by independent particles, moved to HSE06's gap, without excitons, local fields, phonons or spin–orbit coupling", "program": "dft", "known_error": "In our tests on 54 crystals with direct gaps over 1.2 eV, it missed the refractive index measured below the gap by 3% on average, while Abbe numbers were about a quarter too high, and absorption near the edge was often only half the measured."}, "notes": ["The onsets share the error of HSE06's gap. In our three tests on gaps that end in an empty f level, HSE06 without spin–orbit coupling lay 0 to 1.1 eV above the measured optical gap.", "The remaining notes are on the crystal's structure and ground state.", "Where empty 5f levels set the gap, that in r²SCAN can be far narrower than a hybrid functional's, and we haven't tested it against measurement.", "With spin–orbit coupling a gap in r²SCAN is usually too narrow, so it needn't be nearer the real one than the gap without."], "caution": "Some of these results are doubtful; see the notes after them.", "values": {"refractive_index_at_long_wavelengths": 1.94, "electronic_permittivity": 3.78, "refractive_index_at_589_nm": 2.0, "refractive_index_at_589_nm_by_polarisation": {"across c": 2.01, "along c": 2.0}, "birefringence_at_long_wavelengths": 0.001, "birefringence_at_589_nm": 0.01, "abbe_number": 22, "onset_of_direct_absorption_at_1_per_μm_eV": 4.22, "onset_above_band_gap_eV": 0.46, "onset_of_direct_absorption_at_10_per_μm_eV": 4.57, "direct_absorption_at_589_nm_per_μm": 0, "efficiency_of_an_ideal_solar_cell_0.5_μm_thick_by_direct_absorption_percent": 0.0}, "structure": {"cell": {"a": 7.91, "c": 18.551}, "sites": [["Rb", "6c", 0, 0, 0.3723], ["U", "9d", 0.5, 0, 0.5], ["Zr", "3a", 0, 0, 0], ["O", "18h", 0.1277, 0.8723, 0.1905], ["O", "18h", 0.1263, 0.8737, 0.9369]], "relaxed_in": "r²SCAN", "starting_structure": "a calculated one from the Alexandria database"}, "ground_state": {"method": "r²SCAN", "program": "dft", "energy_above_hull_meV_per_atom": 44, "magnetic_order": "none"}, "notes_on_the_results": {"notes": ["Every transition is moved up by 1.64 eV, which makes the least direct gap 3.78 eV, as in HSE06. The band gap in HSE06 is 3.75 eV, and without phonons nothing is absorbed between the two.", "The transition across r²SCAN's least direct gap, at Γ, is forbidden or nearly so: its Kane energy 2|p|²/m is under 0.01 eV. The first transition at that point whose mean Kane energy is 1 eV or more lies 2.08 eV higher.", "Direct absorption that is under 1 per μm, but can still matter in a thick piece, begins at the least direct gap of 3.78 eV.", "Some polarisation reaches 1 per μm at 4.21 eV, and at 4.46 eV all of them do, a spread of 0.26 eV. By axis, it is first reached at 4.21 eV across c and 4.46 eV along c.", "Up to 11 eV, the mean ε₂, smoothed by 0.1 eV, has peaks of 3.9 at 4.9 eV and 4.4 at 7.7 eV.", "With an empty 5f shell, the real absorption can begin far under HSE06's gap. UO₃'s begins about 1 eV under it (Wei et al., Chem. Sci. 16, 6744, 2025), and uranyl salts absorb from 2.5 eV (Skrodzki et al., Sci. Rep. 8, 11629, 2018), though our HSE06 gives UO₂F₂ a gap of 5.0 eV. If p, d or f levels of uranium form a band edge, spin–orbit coupling mixes them, which can brighten a weak or forbidden transition, though not one that parity forbids, and can shrink the spread between polarisations. r²SCAN misplaces the f levels of uranium, so the transitions from or to them are unreliable.", "Spin–orbit coupling, which is left out, narrows the least direct gap by 0.51 eV, and may move the onsets by as much."]}, "run_times": {"this_property": ["HSE06 single point with band energies (18 atoms, 3×3×3 k-mesh, bands at 5 k-points): 3.6 min on 16 vCPUs (Intel Xeon).", "r²SCAN single point with independent-particle optics (18 atoms, 4×4×4 k-mesh, 179 bands, k·p interpolation between the k-points): 90 s on 4 vCPUs (Intel Xeon).", "r²SCAN single point with independent-particle optics (18 atoms, 4×4×4 k-mesh, 1 k-point for the optics, 70 empty bands): 33 s on 4 vCPUs (Intel Xeon).", "Together these used 66 vCPU-minutes."]}}